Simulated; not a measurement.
{"series": "Exchange of hydroxide, oxide or water for C₄H₆O₆, to give M(IV) with 1 × L-tartrate, at a net charge of 0", "what_changes": "the element M", "about": "These values are gathered from the members' own records, and the series may have further members that aren't given here. A pair of members is compared in the methods that have both. The methods disagree on it if two put it in opposite orders, each by more than any stated margin, and it's otherwise too close to tell if one is within that margin. Signs are counted likewise. A percentage is null where the mean size is within the margin. Agreement between methods doesn't show that they're right.", "quantities": [{"quantity": "log₁₀ K of exchange, with 12 outer waters", "methods_and_checks": ["Single points in def2-TZVPD and SMD water, with any CCSD(T) in a local approximation (DLPNO) and near its basis limit, on B3LYP-D4's structures and vibrations of the lowest forms that a learned potential proposed, at 25 °C. Any CCSD(T) has ωB97M-V's outer waters. All methods share their arrangements, which scatter by about 6 kJ/mol a solute, so small differences between members may be chance. We found too few measured constants of this sort to check it. As a rough guide, this is the check of our binding constants. Against 553 binding constants that were measured, or follow from measured constants, ωB97M-V's values with 12 outer waters were 2.5 powers of ten off on average (50% of their mean size), with a mean error of +1.8."], "agreement": {"margin": 0.5, "all methods": {"on_each_pair's_order": {"agree": 20, "disagree": 4, "too_close_to_tell": 4}}, "PBE0-D3(BJ) against ωB97M-V": {"on_each_pair's_order": {"agree": 20, "disagree": 4, "too_close_to_tell": 4}, "mean_difference": -0.25, "mean_absolute_difference_as_percent_of_the_mean_size": 23.3}, "r²SCAN-D4 against ωB97M-V": {"on_each_pair's_order": {"agree": 25, "disagree": 0, "too_close_to_tell": 3}, "mean_difference": -0.5, "mean_absolute_difference_as_percent_of_the_mean_size": 11.8}, "CCSD(T) against ωB97M-V": {"on_each_pair's_order": {"agree": 1, "disagree": 0}, "mean_difference": -0.5, "mean_absolute_difference_as_percent_of_the_mean_size": 20.8}}}, {"quantity": "log₁₀ K of exchange, with no outer waters", "methods_and_checks": ["Single points in def2-TZVPD and SMD water, with any CCSD(T) in a local approximation (DLPNO) and near its basis limit, on B3LYP-D4's structures and vibrations of the lowest forms that a learned potential proposed, at 25 °C. Each species' form was chosen by ωB97M-V, allowing for outer waters, and so needn't be its lowest without them, or in another method. We found too few measured constants of this sort to check it. As a rough guide, this is the check of our binding constants. Against 553 binding constants that were measured, or follow from measured constants, ωB97M-V's values with no outer waters were 9.3 powers of ten off on average (185% of their mean size), with a mean error of +9.3."], "agreement": {"margin": 0.5, "all methods": {"on_each_pair's_order": {"agree": 25, "disagree": 0, "too_close_to_tell": 3}}, "PBE0-D3(BJ) against ωB97M-V": {"on_each_pair's_order": {"agree": 25, "disagree": 0, "too_close_to_tell": 3}, "mean_difference": -0.125, "mean_absolute_difference_as_percent_of_the_mean_size": 8.1}, "r²SCAN-D4 against ωB97M-V": {"on_each_pair's_order": {"agree": 25, "disagree": 0, "too_close_to_tell": 3}, "mean_difference": -0.0125, "mean_absolute_difference_as_percent_of_the_mean_size": 6.2}, "LC-ωPBE-D3(BJ) against ωB97M-V": {"on_each_pair's_order": {"agree": 25, "disagree": 0, "too_close_to_tell": 3}, "mean_difference": 0.562, "mean_absolute_difference_as_percent_of_the_mean_size": 7.4}, "CCSD(T) against ωB97M-V": {"on_each_pair's_order": {"agree": 3, "disagree": 0}, "mean_difference": -0.467, "mean_absolute_difference_as_percent_of_the_mean_size": 16.9}}}, {"quantity": "the product's shortest bond from the centre to that ligand, in Å", "methods_and_checks": ["B3LYP-D4 in C-PCM water, with no outer waters. Each species' form was chosen by ωB97M-V, allowing for outer waters, and so needn't be its lowest without them, or in another method."]}]}